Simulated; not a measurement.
{"material": "amorphous Sn₅₈Zn₂₇W₁₅ oxide", "family": "amorphous oxide semiconductors", "design": {"base": "Sn", "second": "Zn", "second_percent": 27, "third": "W", "third_percent": 15, "fourth": null, "fourth_percent": 0}, "nominal_atomic_percent": {"O": 65.28, "Sn": 20.14, "W": 5.21, "Zn": 9.38}, "method": "One cell of this glass, which learned potentials quenched from the melt and DFT then relaxed. One cell's values scatter about the glass's. Springs kept the hot anions from pairing. So fast a quench leaves more disorder than a real glass has, and the composition may really crystallise or unmix. VASP then calculated the cells in r²SCAN+rVV10 at one k-point, without spin. A cell counts as relaxed if no force is over 0.15 eV/Å. A learned potential proposes how the ions follow a strain or a field, and directions in which it slides are pinned. That can leave one cell's modulus a fifth too high. The moduli are Voigt's averages, an upper bound. Neighbours are counted within 1.32 times the cation's usual distance to its three nearest anions, and their means are over the cations. The mean bond length averages each kind of bond's median. The formation energy is from the elements' crystals and molecules, whose runs had their own cutoff and k-meshes, with no correction. The electrons' responses are plain r²SCAN's. ε∞ is from our DFT code, by perturbation theory on a 3×3×3 mesh, with the cells as VASP had relaxed them. The ions' part of κ is VASP's, with Born charges from a finite field at one k-point. The spectrum is VASP's, of independent electrons on a 3×3×3 mesh, with the empty bands raised by HSE06's shift. Tauc's line is fitted where α is 30,000 to 200,000 per cm, and no gap is given where it ends well below the cells' lowest transitions. The index is at 633 nm, from our DFT code's ε∞, with that spectrum's dispersion.", "check_against_measurements": {"summary": "Against measurements on dense films and bulk glasses of oxides and oxynitrides, this method's mean error, and its root-mean-square error in a change, were: density 1% low and 5% (45 cases); Young's modulus 18% low and 21% (29 cases); index 1% high and 3% (34 cases); dielectric constant κ 3% low and 37% (76 cases); Tauc gap 13% low and 23% (31 cases, and 1 with no value). Over amorphous materials of all sorts, they were 1% high and 2% for 50 bond lengths, and 1% high and 13% for 53 coordination numbers. No formation energy or thermal conductivity was compared. Those cases had ε∞ from VASP's finite field at one k-point, so the index and κ with our DFT code's ε∞ haven't been compared with measurements.", "properties": {"density": {"bar": "met", "least_change_taken_as_resolved": "12%"}, "Young's modulus": {"bar": "missed, with an error in a change of 21% (23% among films), against a bar of 11% and 64% for predicting no change", "least_change_taken_as_resolved": "26%"}, "refractive index": {"bar": "missed, with an error in a change of 4.1% among films, against a bar of 3.5% and 19% for predicting no change", "least_change_taken_as_resolved": "7%"}, "dielectric constant κ": {"bar": "missed, with an error in a change of 37% (45% among films), against a bar of 15% and 90% for predicting no change", "least_change_taken_as_resolved": "57%"}, "mean bond length": {"bar": "missed, with an error in a change of 2.7% among films, against a bar of 2% and 22% for predicting no change", "least_change_taken_as_resolved": "4%"}, "mean coordination number": {"bar": "missed, with an error in a change of 13% (15% among films), against a bar of 10% and 69% for predicting no change", "least_change_taken_as_resolved": "17%"}}}, "atoms_in_the_cell": {"O": 65, "Sn": 20, "W": 5, "Zn": 10}, "density_g_per_cm3": 6.42, "youngs_modulus_gpa": 93.528, "mean_coordination": 5.286, "mean_bond_length_angstrom": 2.009, "formation_energy_ev_per_atom": -1.798, "static_dielectric_constant": 16.606, "refractive_index": 2.115, "tauc_gap_ev": 2.928, "bulk_modulus_gpa": 81.965, "shear_modulus_gpa": 35.703, "electronic_dielectric_constant": 4.251, "hse06_gap_between_levels_at_gamma_ev": 2.496, "failures": [], "structure_from_the_learned_potential": {"cubic_cell_side_angstrom": 10.907, "positions_angstrom": {"O": [[7.5, 1.854, 10.033], [10.519, 1.129, 4.939], [7.264, 6.485, 1.145], [9.305, 0.25, 2.767], [5.879, 9.173, 7.126], [7.292, 7.04, 9.187], [4.998, 0.552, 5.996], [10.843, 2.527, 10.275], [9.565, 6.928, 4.596], [1.169, 6.014, 3.466], [5.211, 2.387, 3.138], [7.354, 4.798, 2.902], [6.712, 4.041, 0.355], [5.737, 6.718, 6.636], [9.41, 7.851, 7.662], [0.343, 8.991, 4.146], [2.016, 1.812, 6.517], [0.801, 4.318, 6.538], [2.418, 0.511, 3.918], [0.948, 8.607, 9.375], [10.291, 0.036, 10.277], [10.43, 10.222, 7.294], [9.014, 8.57, 1.981], [6.237, 9.815, 4.074], [0.867, 7.904, 1.462], [2.322, 10.13, 7.079], [9.882, 5.451, 2.036], [8.691, 2.969, 1.653], [1.052, 7.442, 6.443], [4.946, 5.787, 9.234], [4.493, 3.376, 10.144], [0.115, 2.431, 2.553], [7.845, 1.59, 4.9], [4.459, 5.348, 1.092], [9.55, 3.897, 4.552], [8.992, 5.264, 6.841], [6.776, 4.178, 5.49], [0.803, 10.647, 1.574], [4.358, 3.218, 5.874], [3.474, 7.905, 8.118], [2.473, 4.555, 8.889], [5.618, 2.012, 8.187], [9.641, 7.481, 10.322], [8.168, 9.678, 9.905], [0.179, 5.804, 8.977], [5.55, 8.344, 10.395], [3.811, 8.134, 4.837], [3.047, 5.505, 6.107], [6.819, 6.916, 4.2], [8.747, 9.605, 5.299], [1.359, 4.956, 0.615], [7.118, 4.264, 8.594], [7.542, 0.26, 7.61], [6.611, 9.539, 1.303], [3.29, 9.368, 0.028], [2.474, 2.213, 1.071], [4.595, 7.833, 2.178], [2.737, 6.705, 10.347], [4.466, 5.528, 3.882], [2.387, 3.434, 3.626], [1.901, 0.544, 9.341], [4.66, 10.54, 8.895], [4.301, 10.783, 1.955], [9.027, 4.896, 10.402], [9.811, 1.902, 7.517]], "Sn": [[1.09, 1.108, 0.158], [2.383, 3.484, 5.627], [8.944, 6.086, 8.657], [0.493, 0.027, 3.5], [9.229, 2.182, 3.504], [9.927, 9.267, 9.071], [10.515, 7.362, 2.847], [5.483, 7.642, 8.47], [3.509, 1.699, 2.659], [8.207, 5.406, 4.83], [5.783, 6.107, 2.52], [10.237, 8.404, 5.911], [2.733, 9.628, 9.031], [0.893, 4.267, 2.456], [5.047, 5.073, 5.762], [8.995, 0.491, 6.206], [7.612, 8.149, 0.091], [5.781, 8.359, 5.225], [0.762, 6.984, 10.682], [1.627, 5.862, 7.52]], "W": [[5.724, 0.277, 7.602], [4.778, 9.283, 1.117], [8.301, 4.638, 1.162], [6.321, 3.135, 9.633], [3.744, 5.173, 10.349]], "Zn": [[2.867, 6.655, 4.009], [9.304, 1.632, 9.461], [0.851, 0.844, 7.649], [3.063, 0.41, 5.745], [7.95, 9.721, 3.336], [9.923, 3.568, 6.528], [6.003, 2.324, 4.834], [2.724, 8.452, 6.303], [9.706, 10.206, 1.078], [0.822, 4.046, 9.835]]}}, "structure_relaxed_by_dft": {"cubic_cell_side_angstrom": 10.885, "positions_angstrom": {"O": [[7.446, 1.809, 10.065], [10.509, 1.128, 4.94], [7.263, 6.482, 1.158], [9.312, 0.238, 2.762], [5.886, 9.17, 7.135], [7.258, 6.995, 9.184], [5.022, 0.562, 5.987], [10.771, 2.517, 10.269], [9.554, 6.908, 4.597], [1.198, 6.028, 3.456], [5.23, 2.382, 3.098], [7.33, 4.777, 2.907], [6.698, 4.061, 0.349], [5.751, 6.717, 6.625], [9.373, 7.808, 7.647], [0.361, 8.977, 4.158], [2.006, 1.832, 6.498], [0.788, 4.344, 6.494], [2.448, 0.523, 3.915], [0.938, 8.593, 9.351], [10.245, 0.001, 10.291], [10.404, 10.183, 7.267], [9.009, 8.538, 2.01], [6.211, 9.824, 4.06], [0.862, 7.92, 1.458], [2.311, 10.126, 7.059], [9.873, 5.443, 2.058], [8.684, 2.972, 1.645], [1.048, 7.434, 6.443], [4.914, 5.735, 9.17], [4.478, 3.341, 10.128], [0.133, 2.417, 2.538], [7.835, 1.587, 4.879], [4.453, 5.337, 1.074], [9.547, 3.882, 4.523], [8.977, 5.243, 6.807], [6.764, 4.172, 5.491], [0.858, 10.633, 1.591], [4.352, 3.204, 5.838], [3.469, 7.901, 8.102], [2.446, 4.505, 8.872], [5.617, 2.035, 8.151], [9.615, 7.495, 10.319], [8.086, 9.64, 9.789], [0.156, 5.788, 8.957], [5.516, 8.314, 10.389], [3.822, 8.153, 4.834], [3.065, 5.497, 6.147], [6.808, 6.916, 4.183], [8.706, 9.57, 5.291], [1.337, 4.951, 0.61], [7.185, 4.218, 8.591], [7.547, 0.284, 7.608], [6.588, 9.484, 1.32], [3.25, 9.311, 0.033], [2.472, 2.238, 1.042], [4.532, 7.805, 2.206], [2.713, 6.661, 10.298], [4.453, 5.516, 3.879], [2.382, 3.439, 3.606], [1.872, 0.552, 9.328], [4.64, 10.544, 8.904], [4.29, 10.783, 1.911], [9.021, 4.91, 10.39], [9.794, 1.885, 7.513]], "Sn": [[1.068, 1.122, 0.166], [2.38, 3.503, 5.61], [8.897, 6.042, 8.625], [0.527, 0.033, 3.517], [9.216, 2.169, 3.48], [9.888, 9.24, 9.044], [10.513, 7.342, 2.861], [5.467, 7.619, 8.462], [3.511, 1.718, 2.63], [8.198, 5.385, 4.817], [5.765, 6.091, 2.513], [10.21, 8.38, 5.911], [2.718, 9.623, 9.01], [0.884, 4.271, 2.452], [5.036, 5.071, 5.763], [8.974, 0.482, 6.187], [7.6, 8.147, 0.083], [5.792, 8.367, 5.224], [0.751, 6.979, 10.663], [1.621, 5.855, 7.518]], "W": [[5.725, 0.277, 7.605], [4.744, 9.249, 1.117], [8.28, 4.65, 1.165], [6.309, 3.116, 9.621], [3.718, 5.127, 10.311]], "Zn": [[2.906, 6.733, 3.891], [9.25, 1.585, 9.45], [0.843, 0.858, 7.623], [3.084, 0.432, 5.75], [7.919, 9.711, 3.308], [9.916, 3.54, 6.51], [5.989, 2.318, 4.822], [2.712, 8.436, 6.286], [9.788, 10.105, 1.12], [0.774, 4.034, 9.807]]}}, "run_times": ["r²SCAN response to a field in our DFT code, 4 runs (98 to 102 atoms): 28 to 39 s each on one H100."]}